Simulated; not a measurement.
{"formula": "AcCrMoO6", "space_group": "P312", "property": "refractive index and optical absorption", "method": {"name": "r²SCAN+U by independent particles, moved to HSE06's gap, without excitons, local fields, phonons or spin–orbit coupling", "program": "dft", "known_error": "We have no test on magnets, and in our tests on 54 other crystals with direct gaps over 1.2 eV, it missed the refractive index measured below the gap by 3% on average."}, "notes": ["In a magnet one shift for all transitions is crude, and those within an ion's own shell, which colour many such crystals, are missing.", "The onsets share the error of HSE06's gap. In our tests on 44 magnetic insulators of 3d metals, HSE06 missed the measured gap, mostly an edge of absorption, by 0.7 eV on average, and was usually too wide.", "Coordinates of k are in the reciprocal axes of the conventional cell.", "The remaining notes are on the crystal's structure and ground state.", "In our tests on oxides, the gap in r²SCAN with a U missed measured ones by 0.5 eV on average, and was about as often too wide as too narrow.", "r²SCAN+U can choose the wrong magnetic order, or give one to a crystal that really has none."], "structure": {"cell": {"a": 5.184, "c": 5.314}, "sites": [["Cr", "1a", 0, 0, 0], ["Ac", "1d", "1/3", "2/3", 0.5], ["Mo", "1e", "2/3", "1/3", 0], ["O", "6l", 0.3416, 0.0532, 0.7958]], "relaxed_in": "r²SCAN+U (U = 1 eV on Cr and 2.7 eV on Mo)", "starting_structure": "a calculated one from the Alexandria database"}, "values": {"refractive_index_at_long_wavelengths": 2.21, "electronic_permittivity": 4.88, "refractive_index_at_589_nm": 2.33, "refractive_index_at_589_nm_by_polarisation": {"across c": 2.37, "along c": 2.24}, "birefringence_at_long_wavelengths": 0.098, "birefringence_at_589_nm": 0.139, "abbe_number": 10, "onset_of_direct_absorption_at_1_per_μm_eV": 2.94, "onset_above_band_gap_eV": 0.37, "onset_of_direct_absorption_at_10_per_μm_eV": 3.17, "direct_absorption_at_589_nm_per_μm": 0, "efficiency_of_an_ideal_solar_cell_0.5_μm_thick_by_direct_absorption_percent": 4.7}, "ground_state": {"method": "r²SCAN+U", "program": "dft", "energy_above_hull_meV_per_atom": 38, "magnetic_order": "ferromagnetic"}, "notes_on_the_results": {"notes": ["Every transition is moved up by 1.10 eV, which makes the least direct gap 2.86 eV, as in HSE06. The band gap in HSE06 is 2.56 eV, and without phonons nothing is absorbed between the two.", "The transition across r²SCAN+U's least direct gap, at a point near k = (0.66, −0.32, 0.02), is weak: its Kane energy 2|p|²/m is 0.05 eV, as a mean over polarisations (0.00 across c and 0.16 along c). No transition at that point up to 3.0 eV higher has a mean Kane energy of 1 eV.", "Some polarisation reaches 1 per μm at 2.87 eV, and at 3.02 eV all of them do, a spread of 0.15 eV. By axis, it is first reached at 3.02 eV across c and 2.87 eV along c.", "Up to 10 eV, the mean ε₂, smoothed by 0.1 eV, has peaks of 5.1 at 3.3 eV, 7.3 at 5.2 eV, 4.2 at 7.3 eV and 5.2 at 9.2 eV.", "Sunlight (AM1.5G) offers 5.5 mA/cm² above the band gap of 2.56 eV, of which a film 500 nm thick on a mirror, with no reflection at its front, absorbs 2.3 by direct transitions. With only the radiative loss of a perfect absorber with that gap, a film's efficiency would be 4.7%."]}, "run_times": {"this_property": ["HSE06 single point with band energies (9 atoms, 4×4×4 k-mesh, bands at 4 k-points, spin-polarised): 52 s on 16 vCPUs (Intel Xeon).", "r²SCAN+U single point with independent-particle optics, 2 runs (9 atoms, 8×8×8 k-mesh, spin-polarised): 2.0 min (1 k-point for the optics, 36 empty bands) and 11 min (50 empty bands, k·p interpolation between the k-points) on 4 vCPUs.", "Together these used 67 vCPU-minutes."]}}